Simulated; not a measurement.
{"formula": "La3Co2Ga4", "space_group": "C2/m", "property": "orbital make-up of the electronic states", "method": {"name": "r²SCAN, with Löwdin's projections of the states", "program": "our DFT code", "known_error": "In our tests on 61 crystals, our DFT code and VASP agreed within 0.05 eV on a centre and 1 point on a share nine times in ten, but another choice of orbitals often changes a share by 10 to 60% of itself, and typically moves a centre by 0.1 eV, or by 0.3 for an early metal's d and 0.7 for a metal's p."}, "notes": ["Our DFT code projects the states on free atoms' orbitals, made orthogonal by Löwdin's method, and our own script averages over energy, so counts and shares are approximate.", "A shell's centre is the mean energy of the middle 80% of its filled states, over all its element's atoms, and its marks are the means around their 10% and 90% points. Its count includes its share of the bonds, so a formally empty shell has one too.", "Energies are from the Fermi level, and states are counted down to −12 eV, or −17 for La 5d, Ga 4s and Ga 4p. A shell may have gaps between its marks, so its centre is a mean and needn't be a level. Weight in a distant band can pull a mark far out, and the centre too.", "Densities of states are of both spins, and are converged to about 5%, except beside narrow peaks and in dips. Those at the Fermi level are averaged over about 0.1 eV, so beside a steep edge they take in its tail.", "The rest of the states lies in shells that aren't named, such as most elements' outer s, or in no orbital, as between the atoms. Most metals' empty p shells aren't projected on, so their neighbours' counts and shares take in part of that weight.", "The d shell of La is wide enough to take in part of the neighbours' states, so its weight in the filled states and at the Fermi level can be too high.", "The f shell of La is empty in the free atom, so its count is mixed in from other states, and its weight in the filled states and at the Fermi level depends much on the projection.", "The remaining notes are on the crystal's structure and ground state.", "r²SCAN puts the magnetic metals Cr, Fe and Co too low in energy beside many of their compounds, so one that has been made can seem unstable, most of all where that element is among its competing phases.", "r²SCAN can give a metal moments that are too large, or that the real one lacks, and can choose the wrong order."], "caution": "The crystal's structure or ground state is in some doubt; see the notes after the results.", "values": {"filled_shells": {"La 5d": {"electrons_per_atom": 2.2, "centre_eV": -2.18, "lower_mark_eV": -6.4, "upper_mark_eV": -0.4}, "La 4f": {"electrons_per_atom": 0.2, "centre_eV": -1.33, "lower_mark_eV": -4.1, "upper_mark_eV": -0.2}, "Co 3d": {"electrons_per_atom": 7.8, "centre_eV": -2.07, "lower_mark_eV": -3.3, "upper_mark_eV": -0.8}, "Ga 4s": {"electrons_per_atom": 1.2, "centre_eV": -6.33, "lower_mark_eV": -7.7, "upper_mark_eV": -3.2}, "Ga 4p": {"electrons_per_atom": 2.2, "centre_eV": -2.11, "lower_mark_eV": -5.6, "upper_mark_eV": -0.5}}, "states_at_the_fermi_level_per_eV_per_atom": 0.61, "mean_states_per_eV_per_atom_in_ranges_from_the_fermi_level": {"−1.5 to 0 eV": 0.88, "−0.3 to 0 eV": 0.49, "0 to 0.3 eV": 0.6, "0 to 1.5 eV": 0.75}, "shares_at_the_fermi_level_percent": {"La 5d": 35, "Ga 4p": 27, "Co 3d": 22, "La 4f": 5, "Ga 4s": 4, "the rest": 7}, "states_at_the_fermi_level_per_eV_per_atom_of_its_element": {"La 5d": 0.64, "La 4f": 0.096, "Co 3d": 0.62, "Ga 4s": 0.05, "Ga 4p": 0.38}}, "structure": {"cell": {"a": 10.494, "b": 4.52, "c": 8.365, "beta": 99.58}, "sites": [["La", "2a", 0, 0, 0], ["La", "4i", 0.3883, 0, 0.3024], ["Co", "4i", 0.3077, 0, 0.6294], ["Ga", "4i", 0.1108, 0, 0.4167], ["Ga", "4i", 0.2831, 0, 0.912]], "relaxed_in": "r²SCAN", "starting_structure": "a calculated one from the Alexandria database"}, "ground_state": {"method": "r²SCAN", "program": "our DFT code", "energy_above_hull_meV_per_atom": 97, "magnetic_order": "antiferromagnetic"}, "notes_on_the_results": {"notes": ["Within 1.5 eV of the Fermi level the density of states, per eV and atom and averaged over about 0.1 eV, is highest (1.23) at the lower end of that range. Within 1.5 eV of the Fermi level it is lowest (0.44) at −0.15 eV.", "The remaining notes are on the crystal's structure and ground state.", "In its magnetic order, a distortion shifts atoms by up to 0.04 Å, which is averaged out in the structure that is given."]}, "run_times": {"this_property": ["Our DFT code, r²SCAN single point with density of states (18 atoms, 175 k-points, 768-point k-mesh for the density of states, spin-polarised): 9.7 min on 16 vCPUs (AMD EPYC)."]}}